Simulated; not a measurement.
{"formula": "IrCuZn", "space_group": "C2/m", "property": "orbital make-up of the electronic states", "method": {"name": "r²SCAN, with Löwdin's projections of the states", "program": "our DFT code", "known_error": "In our tests on 61 crystals, our DFT code and VASP agreed within 0.05 eV on a centre and 1 point on a share nine times in ten, but another choice of orbitals often changes a share by 10 to 60% of itself, and typically moves a centre by 0.1 eV, or by 0.3 for an early metal's d and 0.7 for a metal's p."}, "notes": ["Our DFT code projects the states on free atoms' orbitals, made orthogonal by Löwdin's method, and our own script averages over energy, so counts and shares are approximate.", "A shell's centre is the mean energy of the middle 80% of its filled states, over all its element's atoms, and its marks are the means around their 10% and 90% points. Its count includes its share of the bonds, so a formally empty shell has one too.", "In our tests against measurement (in arXiv:1505.05245 and arXiv:2007.11150), r²SCAN put the d states of Zn and Cd 1.6 to 3.2 eV too high.", "Energies are from the Fermi level, and states are counted down to −12 eV, or −17 for Zn 3d. A shell may have gaps between its marks, so its centre is a mean and needn't be a level. Weight in a distant band can pull a mark far out, and the centre too.", "Densities of states are of both spins, and are converged to about 5%, except beside narrow peaks and in dips. Those at the Fermi level are averaged over about 0.1 eV, so beside a steep edge they take in its tail.", "The rest of the states lies in shells that aren't named, such as most elements' outer s, or in no orbital, as between the atoms. Most metals' empty p shells aren't projected on, so their neighbours' counts and shares take in part of that weight.", "These states are calculated without spin–orbit coupling, which would split Ir 5d."], "structure": {"cell": {"a": 8.413, "b": 3.796, "c": 5.264, "beta": 110.54}, "sites": [["Ir", "4i", 0.163, 0, 0.0816], ["Cu", "4i", 0.4988, 0, 0.7457], ["Zn", "4i", 0.1691, 0, 0.5856]], "relaxed_in": "r²SCAN", "starting_structure": "a calculated one from the Alexandria database"}, "values": {"filled_shells": {"Ir 5d": {"electrons_per_atom": 8.3, "centre_eV": -3.07, "lower_mark_eV": -5.9, "upper_mark_eV": -0.7}, "Cu 3d": {"electrons_per_atom": 9.7, "centre_eV": -3.17, "lower_mark_eV": -4.7, "upper_mark_eV": -1.9}, "Zn 3d": {"electrons_per_atom": 10.0, "centre_eV": -7.58, "lower_mark_eV": -8.0, "upper_mark_eV": -6.6}}, "states_at_the_fermi_level_per_eV_per_atom": 0.38, "mean_states_per_eV_per_atom_in_ranges_from_the_fermi_level": {"−1.5 to 0 eV": 0.68, "−0.3 to 0 eV": 0.46, "0 to 0.3 eV": 0.49, "0 to 1.5 eV": 0.41}, "shares_at_the_fermi_level_percent": {"Ir 5d": 60, "Cu 3d": 10, "Zn 3d": 1, "the rest": 30}, "states_at_the_fermi_level_per_eV_per_atom_of_its_element": {"Ir 5d": 0.67, "Cu 3d": 0.11, "Zn 3d": 0.012}}, "ground_state": {"method": "r²SCAN", "program": "our DFT code", "energy_above_hull_meV_per_atom": 98, "magnetic_order": "none"}, "notes_on_the_results": {"notes": ["Within 1.5 eV of the Fermi level the density of states, per eV and atom and averaged over about 0.1 eV, is highest (0.95) at −1.00 eV. Within 1.5 eV of the Fermi level it is lowest (0.32) at the upper end of that range."]}, "run_times": {"this_property": ["Our DFT code, r²SCAN single point with density of states (6 atoms, 700 k-points, 4,693-point k-mesh for the density of states): 24 s on 16 vCPUs (AMD EPYC)."]}}